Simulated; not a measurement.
{"material": "P4/mmm MnPt(110) on P4/mbm Nb₃Si₂(100)", "family": "joints between two conductors", "design": {"substrate": "Nb3Si2", "film": "MnPt", "fit": 1}, "method": "One abrupt interface between two stoichiometric slabs in vacuum, at 0 K, with the film strained to the substrate. Indices are on the axes of each space group's standard setting. Each crystal was relaxed beforehand in r²SCAN+rVV10 in VASP. The learned potential PET-MAD ranked its faces and endings, and with D3 chose the arrangement, and but for magnetic metals and some other magnets set the film's thinning and inner displacements and each slab's far face, which DFT holds as they are. r²SCAN+rVV10 in our DFT code (PAW, 480 eV, dipole correction) relaxed up to 6 Å on each side of the interface, and the same atoms of each slab alone, for up to three pairs of endings. The values are those of the pair with the highest work of separation less the cost of its two cuts, which is the potential's less what the bare slabs gain in DFT.", "check_against_measurements": {"summary": "The works were compared with published values for 30 pairs. The 6 pairs of solid elements, whose values rest on estimated surface energies, were 0.27 J/m² off (root mean square), but the 24 of a metal on a carbide, nitride or boride, mostly measured as liquid drops and then raised by 28% (the median by which the solid metals' calculated surface energies exceed their liquids' measured surface tensions), were 1.3 J/m² too high on average, and their differences hardly beat predicting none (1.15 against 1.26 J/m²). The work functions of 41 faces, nearly all of elements, were 0.31 eV off, and 0.11 eV too low on average. Works between other compounds, and the distance, are unchecked. About a fifth of the library was added after this comparison: most of its magnets, ordered alloys and semimetals, every crystal of over 24 atoms, and those with Pr, Nd or a noble gas.", "properties": {"work of separation": {"bar": "missed, with an error in a change of 1.18 J/m², against a bar of 0.45 and 1.44 for predicting no change", "least_change_taken_as_resolved": "1.45 J/m²"}, "contact potential": {"bar": "missed, with an error in a change of 0.41 eV, against a bar of 0.30 and 0.82 for predicting no change", "least_change_taken_as_resolved": "0.45 eV"}}}, "warnings": ["r²SCAN often makes a magnetic metal's moments too large, as it may MnPt's.", "Nothing tests how far the two crystals would react in time, or whether this interface could be grown. Other faces, endings or oxygen contents can give very different values."], "caution": "Some of these results are doubtful; see the notes after them.", "substrate": {"formula": "Nb3Si2", "space_group": "P4/mbm", "lattice_lengths_A": [6.72, 6.72, 3.497], "face": "(100)", "cells_in_the_ending": 1, "outer_planes_before_relaxing": "NbSi, Nb at 1.2 Å, NbSi at 2.2 Å", "on_the_relaxed_bare_face": "each element's outermost atom lies at a depth of 0.0 Å for Nb and 0.0 Å for Si", "bare_work_function_eV": 4.35}, "film": {"formula": "MnPt", "space_group": "P4/mmm", "lattice_lengths_A": [2.826, 2.826, 3.649], "face": "(110)", "cells_in_the_ending": 1, "outer_planes_before_relaxing": "MnPt, MnPt at 2.0 Å", "on_the_relaxed_bare_face": "each element's outermost atom lies at a depth of 0.0 Å for Mn and 0.2 Å for Pt", "note": "The lattice lengths are the unstrained crystal's, and the bare levels the strained film's.", "bare_work_function_eV": 4.61}, "fit": "5 cells of MnPt(110) on 3 of Nb₃Si₂(100), with [001] along [001], in 70.5 Å² and 120 atoms; the film is strained by +0.9% and −4.2% in the plane and +1.8% along its normal", "values": {"work_of_separation_J_per_m2": 3.67, "shortest_distance_across_A": 2.37, "contact_potential_eV": 0.26}, "standard_errors": {"work_of_separation_J_per_m2": 0.1, "contact_potential_eV": 0.46, "shortest_distance_across_A": 0.03}, "definitions": {"work_of_separation_J_per_m2": "The energy to part the interface into two relaxed slabs, with the film still strained.", "shortest_distance_across_A": "The shortest distance between an atom of the substrate and one of the film.", "contact_potential_eV": "The film's work function less the substrate's, on the bare faces that join.", "standard_errors": "Rough allowances for tied endings, a field in a slab, charge in r²SCAN's bands or a semimetal's gap on the k-mesh. They aren't statistical, and leave out the method's own error."}, "search": ["the learned potential PET-MAD, with D3's dispersion, relaxed 30 placings of 3 pairs of endings, and has a work of separation of 4.45 J/m² for this one", "Nb₃Si₂ ends, before relaxing and in one cell of its face, in NbSi, Nb at 1.2 Å, NbSi at 2.2 Å", "MnPt ends, before relaxing and in one cell of its face, in MnPt, MnPt at 2.0 Å", "MnPt's (110) is (100) on the fcc-like axes that are often used for it", "the potential has no spin, and was given V in place of Mn", "in the search, magnetic MnPt kept its bulk's structure throughout"], "other_endings": ["in the same DFT with Nb₃Si₂ ending in Nb, NbSi at 1.0 Å, NbSi at 2.4 Å, which ranks 0.06 J/m² behind: contact potential +1.17 eV and work of separation 3.47 J/m², with a bare work function of 3.44 eV for Nb₃Si₂ and Pt–Nb nearest across (its joined cell's furthest atom, of Si, moved 1.98 Å; less sure, for a rearranged joined cell)", "in the same DFT with Nb₃Si₂ ending in NbSi, NbSi at 1.5 Å, Nb at 2.5 Å, which ranks 0.34 J/m² behind: contact potential +0.18 eV and work of separation 3.20 J/m², with a bare work function of 4.43 eV for Nb₃Si₂ and Pt–Si nearest across (its joined cell's furthest atom, of Pt, moved 1.34 Å; less sure, for a rearranged joined cell and the start of a reaction or of mixing)", "another pair of endings ties with the first, in this ranking or in the potential's alone, so its values could have come first"], "bonding": "shortest distance across 2.37 Å (Pt–Si, the film's atom first); contacts within 1.17 times their covalent radii and 0.7 Å of both atoms' shortest: Pt–Si 5.7 per nm² at 2.37–2.50 Å, Mn–Nb 11.3 per nm² at 2.51–3.34 Å, Mn–Si 8.5 per nm² at 2.68–2.74 Å, Pt–Nb 12.8 per nm² at 2.78–3.44 Å", "magnetism": ["bulk MnPt is antiferromagnetic, with 4.0 µB on Mn, which came lowest from 6 collinear starts in VASP's r²SCAN before it was relaxed, by 72 meV for each magnetic atom; longer and non-collinear orders weren't tried, and the real crystal's may differ", "in our DFT code's spheres, which differ from VASP's, its magnetic atoms nearest the interface have 3.7 to 4.2 µB on Mn, against 4.2 µB on Mn at the bare face; inside the slab they have 4.0 µB on Mn", "MnPt's cells are counted as magnetic ones, and its slab's moments needn't cancel", "with spins started as in the bulk, the joined cell has −1.6 µB, and its parts −0.2"], "moments_of_the_structures_atoms_bohr_magnetons": [0.01, 0.0, -0.01, -0.0, 0.01, 0.0, 0.0, 0.0, -0.0, 0.0, 0.01, 0.0, 0.02, 0.0, 0.01, -0.02, 0.0, 0.09, -0.02, -0.18, -0.0, -0.0, 0.01, 0.0, -0.0, 0.0, 0.0, 0.0, 0.0, -0.0, -0.01, 0.0, 0.02, 0.0, -0.01, -0.01, 0.01, 0.06, -0.01, -0.21, -0.0, 0.0, -0.0, 0.0, -0.0, 0.0, 0.0, 0.01, -0.0, 0.0, -0.0, 0.0, 0.01, 0.0, -0.01, 0.02, 0.0, -0.06, -0.03, -0.11, -0.05, -4.2, 4.01, -0.0, -0.02, -4.02, 4.02, 0.02, -0.03, -4.0, 4.19, 0.11, -0.05, -4.2, 4.01, -0.0, 0.0, -4.0, 3.99, 0.0, 0.07, -3.91, 3.74, 0.12, -0.05, -4.19, 4.01, -0.0, -0.01, -4.01, 3.98, 0.0, -0.02, -3.94, 3.92, 0.04, -0.05, -4.19, 4.01, -0.0, -0.0, -4.01, 3.98, 0.01, 0.0, -3.97, 3.84, 0.1, -0.05, -4.19, 4.01, -0.0, -0.0, -4.03, 4.01, 0.02, 0.03, -4.0, 3.72, 0.03], "structure": {"cell_A": [[3.497, 0.0, 0.0], [0.0, 20.159, 0.0], [0.0, 0.0, 38.4]], "symbols": "Nb Si Nb Si Nb Nb Si Nb Si Nb Nb Si Nb Si Nb Nb Si Nb Si Nb Nb Si Nb Si Nb Nb Si Nb Si Nb Nb Si Nb Si Nb Nb Si Nb Si Nb Nb Si Nb Si Nb Nb Si Nb Si Nb Nb Si Nb Si Nb Nb Si Nb Si Nb Pt Mn Mn Pt Pt Mn Mn Pt Pt Mn Mn Pt Pt Mn Mn Pt Pt Mn Mn Pt Pt Mn Mn Pt Pt Mn Mn Pt Pt Mn Mn Pt Pt Mn Mn Pt Pt Mn Mn Pt Pt Mn Mn Pt Pt Mn Mn Pt Pt Mn Mn Pt Pt Mn Mn Pt Pt Mn Mn Pt", "substrate_atoms": 60, "positions_from_the_learned_potential_A": [[1.75, 1.27, 7.19], [3.5, 5.93, 7.23], [3.5, 3.37, 8.09], [3.5, 0.86, 8.99], [1.75, 5.6, 9.32], [1.75, 2.2, 10.34], [3.5, 4.18, 10.6], [3.5, 20.15, 11.47], [0.0, 2.5, 12.31], [1.75, 4.51, 12.61], [1.75, 1.15, 13.66], [0.0, 5.86, 13.96], [3.5, 3.35, 14.78], [3.5, 0.81, 15.79], [1.75, 5.58, 15.88], [1.75, 2.33, 16.86], [0.0, 4.21, 17.25], [3.5, 0.15, 18.56], [1.75, 2.14, 19.38], [1.75, 4.89, 18.98], [1.75, 7.99, 7.19], [3.5, 12.65, 7.23], [3.5, 10.09, 8.09], [3.5, 7.58, 8.99], [1.75, 12.32, 9.32], [1.75, 8.92, 10.34], [3.5, 10.9, 10.6], [3.5, 6.71, 11.47], [0.0, 9.22, 12.31], [1.75, 11.23, 12.61], [1.75, 7.87, 13.66], [0.0, 12.58, 13.96], [3.5, 10.07, 14.77], [3.5, 7.55, 15.62], [1.75, 12.27, 15.93], [1.75, 8.89, 16.92], [3.5, 10.9, 17.2], [0.0, 6.79, 18.13], [0.0, 9.12, 18.99], [1.75, 11.11, 19.0], [1.75, 14.71, 7.19], [3.5, 19.37, 7.23], [3.5, 16.81, 8.09], [3.5, 14.3, 8.99], [1.75, 19.04, 9.32], [1.75, 15.64, 10.34], [3.5, 17.62, 10.6], [3.5, 13.43, 11.47], [0.0, 15.94, 12.31], [1.75, 17.95, 12.61], [1.75, 14.59, 13.66], [0.0, 19.3, 13.96], [3.5, 16.77, 14.83], [3.49, 14.24, 15.74], [1.75, 19.01, 15.98], [1.75, 15.61, 17.04], [3.49, 17.65, 17.28], [3.49, 13.32, 18.38], [3.5, 15.88, 19.15], [1.75, 17.97, 19.07], [3.49, 8.18, 31.21], [1.75, 6.17, 31.21], [1.75, 8.18, 29.18], [3.49, 6.17, 29.18], [3.49, 8.18, 27.14], [1.75, 6.17, 27.14], [1.75, 8.18, 25.11], [3.49, 6.17, 25.11], [3.49, 8.18, 23.07], [1.75, 6.17, 23.07], [1.75, 8.18, 21.04], [3.49, 6.17, 21.04], [3.49, 4.15, 31.21], [1.75, 2.13, 31.21], [1.75, 4.15, 29.18], [3.49, 2.13, 29.18], [3.49, 4.15, 27.14], [1.75, 2.13, 27.14], [1.75, 4.15, 25.11], [3.49, 2.13, 25.11], [3.49, 4.15, 23.07], [1.75, 2.13, 23.07], [1.75, 4.15, 21.04], [3.49, 2.13, 21.04], [3.49, 0.12, 31.21], [1.75, 18.26, 31.21], [1.75, 0.12, 29.18], [3.49, 18.26, 29.18], [3.49, 0.12, 27.14], [1.75, 18.26, 27.14], [1.75, 0.12, 25.11], [3.49, 18.26, 25.11], [3.49, 0.12, 23.07], [1.75, 18.26, 23.07], [1.75, 0.12, 21.04], [3.49, 18.26, 21.04], [3.49, 16.25, 31.21], [1.75, 14.23, 31.21], [1.75, 16.25, 29.18], [3.49, 14.23, 29.18], [3.49, 16.25, 27.14], [1.75, 14.23, 27.14], [1.75, 16.25, 25.11], [3.49, 14.23, 25.11], [3.49, 16.25, 23.07], [1.75, 14.23, 23.07], [1.75, 16.25, 21.04], [3.49, 14.23, 21.04], [3.49, 12.21, 31.21], [1.75, 10.2, 31.21], [1.75, 12.21, 29.18], [3.49, 10.2, 29.18], [3.49, 12.21, 27.14], [1.75, 10.2, 27.14], [1.75, 12.21, 25.11], [3.49, 10.2, 25.11], [3.49, 12.21, 23.07], [1.75, 10.2, 23.07], [1.75, 12.21, 21.04], [3.49, 10.2, 21.04]], "relaxed_positions_A": [[1.75, 1.27, 7.19], [3.5, 5.93, 7.23], [3.5, 3.37, 8.09], [3.5, 0.86, 8.99], [1.75, 5.6, 9.32], [1.75, 2.2, 10.34], [3.5, 4.18, 10.6], [3.5, 20.15, 11.47], [0.0, 2.5, 12.31], [1.75, 4.51, 12.61], [1.75, 1.15, 13.66], [0.0, 5.86, 13.96], [3.5, 3.35, 14.82], [3.5, 0.81, 15.79], [1.75, 5.56, 15.92], [1.75, 2.32, 16.9], [-0.0, 4.21, 17.33], [3.5, 0.11, 18.49], [1.75, 2.14, 19.44], [1.75, 4.86, 19.07], [1.75, 7.99, 7.19], [3.5, 12.65, 7.23], [3.5, 10.09, 8.09], [3.5, 7.58, 8.99], [1.75, 12.32, 9.32], [1.75, 8.92, 10.34], [3.5, 10.9, 10.6], [3.5, 6.71, 11.47], [0.0, 9.22, 12.31], [1.75, 11.23, 12.61], [1.75, 7.87, 13.66], [0.0, 12.58, 13.96], [3.5, 10.07, 14.81], [3.5, 7.55, 15.67], [1.75, 12.27, 15.93], [1.75, 8.93, 16.98], [3.5, 10.93, 17.25], [-0.0, 6.78, 18.19], [-0.0, 9.22, 19.04], [1.75, 11.25, 19.04], [1.75, 14.71, 7.19], [3.5, 19.37, 7.23], [3.5, 16.81, 8.09], [3.5, 14.3, 8.99], [1.75, 19.04, 9.32], [1.75, 15.64, 10.34], [3.5, 17.62, 10.6], [3.5, 13.43, 11.47], [0.0, 15.94, 12.31], [1.75, 17.95, 12.61], [1.75, 14.59, 13.66], [0.0, 19.3, 13.96], [3.5, 16.78, 14.84], [3.5, 14.26, 15.75], [1.75, 19.0, 15.96], [1.75, 15.64, 17.06], [3.5, 17.67, 17.3], [3.5, 13.42, 18.36], [3.5, 16.01, 19.21], [1.75, 18.07, 19.09], [3.5, 8.14, 31.37], [1.75, 6.12, 31.37], [1.75, 8.14, 29.34], [3.5, 6.12, 29.34], [3.5, 8.14, 27.3], [1.75, 6.12, 27.3], [1.75, 8.14, 25.19], [3.5, 6.14, 25.24], [3.5, 8.12, 23.1], [1.75, 6.13, 23.14], [1.75, 8.01, 20.76], [3.5, 5.95, 21.06], [3.5, 4.11, 31.37], [1.75, 2.09, 31.37], [1.75, 4.11, 29.34], [3.5, 2.09, 29.34], [3.5, 4.11, 27.3], [1.75, 2.09, 27.3], [1.75, 4.11, 25.3], [3.5, 2.08, 25.28], [3.5, 4.07, 23.32], [1.75, 2.03, 23.24], [1.75, 3.97, 21.44], [3.5, 1.96, 21.11], [3.5, 0.07, 31.37], [1.75, 18.22, 31.37], [1.75, 0.07, 29.34], [3.5, 18.22, 29.34], [3.5, 0.07, 27.3], [1.75, 18.22, 27.3], [1.75, 0.07, 25.27], [3.5, 18.22, 25.29], [3.5, 0.05, 23.24], [1.75, 18.22, 23.25], [1.75, -0.01, 21.1], [3.5, 18.2, 21.25], [3.5, 16.2, 31.37], [1.75, 14.19, 31.37], [1.75, 16.2, 29.34], [3.5, 14.19, 29.34], [3.5, 16.2, 27.3], [1.75, 14.19, 27.3], [1.75, 16.2, 25.29], [3.5, 14.19, 25.26], [3.5, 16.22, 23.27], [1.75, 14.22, 23.19], [1.75, 16.2, 21.24], [3.5, 14.29, 21.02], [3.5, 12.17, 31.37], [1.75, 10.15, 31.37], [1.75, 12.17, 29.34], [3.5, 10.15, 29.34], [3.5, 12.17, 27.3], [1.75, 10.15, 27.3], [1.75, 12.16, 25.27], [3.5, 10.14, 25.24], [3.5, 12.2, 23.25], [1.75, 10.14, 23.18], [1.75, 12.35, 21.29], [3.5, 10.25, 21.18]], "largest_force_eV_per_A": 0.038}, "notes_on_the_results": {"warnings": ["The joined cell has rearranged, moving an atom of Si in Nb₃Si₂ by 1.8 Å, and another search could end elsewhere."]}, "run_times": ["structure search with the learned potential PET-MAD and D3 (120 atoms): 318 s on 16 vCPUs (AMD EPYC).", "r²SCAN+rVV10 relaxation of a slab in our DFT code, 11 runs (60 to 120 atoms): 93 to 4,143 s each on 16 vCPUs (AMD EPYC, Intel Xeon).", "r²SCAN+rVV10 single point of a slab in our DFT code (120 atoms): 5,260 s on 60 vCPUs (AMD EPYC).", "r²SCAN+rVV10 single point of a slab in our DFT code, 4 runs (60 atoms): 48 to 69 s each on 16 vCPUs (AMD EPYC, Intel Xeon).", "r²SCAN+rVV10 single point of a slab in our DFT code, 2 runs (120 atoms): 338 to 701 s each on 60 vCPUs (AMD EPYC, Intel Xeon)."]}